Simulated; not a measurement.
{"formula": "K3Sr(CO3)(PO4)", "space_group": "P2_1/m", "property": "refractive index and optical absorption", "method": {"name": "r²SCAN by independent particles, moved to HSE06's gap, without excitons, local fields, phonons or spin–orbit coupling", "program": "dft", "known_error": "In our tests on 54 crystals with direct gaps over 1.2 eV, it missed the refractive index measured below the gap by 3% on average, while Abbe numbers were about a quarter too high, and absorption near the edge was often only half the measured."}, "notes": ["The remaining notes are on the crystal's structure and ground state.", "The gap in r²SCAN is typically 20 to 30% too narrow, by our tests."], "structure": {"cell": {"a": 5.603, "b": 7.459, "c": 9.993, "beta": 91.01}, "sites": [["K", "2e", 0.2426, 0.25, 0.4178], ["K", "4f", 0.2531, 0.5027, 0.7495], ["Sr", "2e", 0.7745, 0.25, 0.8778], ["C", "2e", 0.7489, 0.25, 0.5748], ["P", "2e", 0.2994, 0.25, 0.0906], ["O", "2e", 0.2083, 0.25, 0.9431], ["O", "2e", 0.5551, 0.25, 0.6436], ["O", "2e", 0.5757, 0.25, 0.0905], ["O", "2e", 0.7383, 0.25, 0.4461], ["O", "2e", 0.9536, 0.25, 0.6368], ["O", "4f", 0.2128, 0.0812, 0.1657]], "relaxed_in": "r²SCAN", "starting_structure": "a calculated one from the Materials Project"}, "values": {"refractive_index_at_long_wavelengths": 1.54, "electronic_permittivity": 2.38, "refractive_index_at_589_nm": 1.56, "refractive_index_at_589_nm_by_polarisation": {"along b": 1.52, "at 13° from a": 1.57, "at 12° from c": 1.58}, "birefringence_at_long_wavelengths": 0.059, "birefringence_at_589_nm": 0.062, "abbe_number": 71, "onset_of_direct_absorption_at_1_per_μm_eV": 7.3, "onset_above_band_gap_eV": 1.35, "onset_of_direct_absorption_at_10_per_μm_eV": 8.41, "direct_absorption_at_589_nm_per_μm": 0, "efficiency_of_an_ideal_solar_cell_0.5_μm_thick_by_direct_absorption_percent": 0.0}, "ground_state": {"method": "r²SCAN", "program": "dft", "energy_above_hull_meV_per_atom": 28, "magnetic_order": "none"}, "notes_on_the_results": {"notes": ["Every transition is moved up by 1.18 eV, which makes the least direct gap 5.96 eV, as in HSE06. That is also its band gap, to within 0.02 eV.", "The transition across r²SCAN's least direct gap, at Γ, is forbidden or nearly so: its Kane energy 2|p|²/m is under 0.01 eV. The first transition at that point whose mean Kane energy is 1 eV or more lies 1.41 eV higher.", "Direct absorption that is under 1 per μm, but can still matter in a thick piece, begins at the least direct gap of 5.96 eV.", "Some polarisation reaches 1 per μm at 7.27 eV, and at 7.51 eV all of them do, a spread of 0.24 eV. The first polarisation lies at 36° from a and the last along b, 90° apart.", "Up to 13 eV, the mean ε₂, smoothed by 0.1 eV, has peaks of 4.7 at 9.0 eV and 2.2 at 10.6 eV.", "The onsets share the error of HSE06's gap. In our tests on crystals other than halides to which it gave 4 to 6 eV, HSE06 missed 14 measured band gaps by 0.4 eV on average, nearly always too narrow, and 28 edges of absorption by as much, either way."]}, "run_times": {"this_property": ["HSE06 single point with band energies (26 atoms, 18 k-points, bands at 6 k-points): 22 s on 16 vCPUs (Intel Xeon).", "r²SCAN single point with independent-particle optics (26 atoms, 40 k-points, 184 bands, k·p interpolation between the k-points): 2.0 min on 4 vCPUs (Intel Xeon).", "r²SCAN single point with independent-particle optics (26 atoms, 40 k-points, 1 k-point for the optics, 63 empty bands): 50 s on 4 vCPUs (Intel Xeon).", "Together these used 17 vCPU-minutes."]}}